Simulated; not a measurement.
{"formula": "Ru2MoGa", "space_group": "P4/mmm", "property": "optical response and colour of a metal", "method": {"name": "r²SCAN", "program": "dft", "known_error": "In our tests on 21 metals, its reflectance near 633 nm missed the measured one by 4 percentage points in the median, but by 19 to 28 in copper, TiN and AuAl₂, and in an earlier test by 38 in VN."}, "notes": ["The spectrum is that of independent particles, without local fields or spin–orbit coupling. The free electrons' damping isn't calculated, but taken as 0.1 eV. The transitions between bands are smeared by 0.1 eV, and their lifetimes, which would smooth peaks and dips, are left out.", "A reflectance is a flat surface's at normal incidence, and the colour is that of its mirror reflection in daylight. They and ε are means over polarisations. The film is free-standing and has that mean ε, and the sunlight is AM1.5G. The sphere is far smaller than the wavelength, and a value for a range is a mean over photon energy. The dip is the lowest clear local minimum from 390 to 750 nm, and its place is only rough.", "The lowest plasmon is taken as the first energy at which ε₁ rises through zero with an ε₂ under 2, or under 5 if that zero is sharp. The strongest peak of energy loss can lie far higher. Over 8 eV ε₁ often grazes zero, so the plasmon can be many eV wide, and another zero could have counted. Its energy hasn't been tested against measurement."], "values": {"unscreened_plasma_energy_of_free_electrons_eV": 5.76, "least_unscreened_plasma_energy_over_polarisations_eV": 2.59, "polarisation_of_plasmon_and_onset": "across c", "lowest_plasmon_eV": 18.38, "interband_onset_eV": null, "reflectance_percent": {"450 nm": 54, "550 nm": 57, "633 nm": 57, "650 nm": 57}, "permittivity_at_633_nm": {"ε1": 7.8, "ε2": 30}, "dip_in_reflectance": {"wavelength_nm": 440, "reflectance_percent": 54}, "interband_ε2": {"0.5 eV": 19, "0.75 eV": 17, "1 eV": 13, "1.25 eV": 24, "1.5 eV": 38, "2 eV": 30, "3 eV": 30, "5 eV": 11}, "colour_CIELAB": {"L*": 80, "a*": -1, "b*": 2, "C*": 3}, "sunlight_absorbed_by_an_opaque_piece_percent": 40, "daylight_through_a_10_nm_film_percent": 14, "width_of_hyperbolic_range_eV": 0.23, "absorption_of_a_small_sphere_in_water_um2_per_um3": {"400 to 700 nm": 8.3, "700 to 1350 nm": 3.7}, "mean_interband_ε2_from_800_to_2500_nm": 21}, "structure": {"cell": {"a": 2.984, "c": 6.291}, "sites": [["Ru", "2g", 0, 0, 0.2607], ["Mo", "1c", 0.5, 0.5, 0], ["Ga", "1d", 0.5, 0.5, 0.5]], "relaxed_in": "r²SCAN", "starting_structure": "a calculated one from the Alexandria database"}, "ground_state": {"method": "r²SCAN", "program": "dft", "energy_above_hull_meV_per_atom": 30, "magnetic_order": "none"}, "notes_on_the_results": {"notes": ["The free electrons' plasma energy is 5.76 eV (6.8 across c and 2.6 along c). The plasmon is given for light polarised across c, where the crystal conducts best. That polarisation's ε₁ first rises through zero at 1.10 eV, but with an ε₂ of 19 that is too damped to count as a plasmon. The lowest zero that is sharp, or has little loss, is the plasmon at 18.38 eV.", "Up to 8 eV, the mean ε₂ of the transitions between bands has local peaks of 39 at 1.6 eV and 30 at 3.3 eV. For light polarised across c, the ε₂ of the transitions between bands is already over 1 at 0.3 eV, the lowest energy that is looked at, so no onset is given. A clear window, in which it stays under 1 just above the plasmon, is looked for only where the plasmon lies under 5 eV.", "Between 0.5 and 5 eV, a small sphere of it in water absorbs with its most prominent peak at 1.06 eV, where its cross-section for each volume is 4.4 μm² per μm³ and ε is −3.7 + 18i for the polarisation that absorbs most. By 5 eV that cross-section has risen further, to 45. The sphere's plasmon needs ε₁ near −3.5 and a small ε₂.", "From 0.71 eV to 0.94 eV the crystal is hyperbolic: ε₁ is negative for one polarisation and positive for another, and in both larger in size than ε₂. The loss matters least at 0.85 eV, where ε is −33 + 20i across c and 26 + 17i along c. Its lower end is set by the positive ε₁, and just beyond it ε is 22 + 22i along c. Its upper end is set by the negative ε₁, and just beyond it ε is −17 + 18i across c."]}, "run_times": {"this_property": ["r²SCAN single point with independent-particle optics (4 atoms, 1,000 k-points, 65 bands, k·p interpolation between the k-points): 26 s on 4 vCPUs (AMD EPYC)."]}}